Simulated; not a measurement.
{"material": "amorphous SiO₂/largely crystalline HfO₂ with an oxide layer of 50% Nb and 50% Zr", "family": "dipole layers between amorphous silica and largely crystalline hafnia", "design": {"dopant": "Nb", "codopant": "Zr", "share": 50}, "added_cations_1e14_per_cm2": {"Nb": 3.63, "Zr": 3.63}, "method": "Learned potentials made this structure. NEP89 quenched the two films, and PET-MAD relaxed them, and then, with every mass set to 25 u, melted the middle of the stack at 5000 K, held it at 3200 K for 4.5 ps, cooled it to 1400 K in 9 ps and then to 100 K, and relaxed it. r²SCAN at 500 eV (PAW, Γ point, dipole correction) then relaxed it for up to 12 steps, towards 0.12 eV/Å. Atoms tagged 0 stayed where the potentials put them, and those tagged 2 moved as one body. The undoped stacks' and crystalline oxides' values were calculated beforehand in the DFT code, with the same PAW files. A threshold shift is the vacuum step of a blank, which is the same stack with a layer of HfO₂, less this stack's.", "check_against_measurements": "This method missed its check: for six elements, differences between mean shifts were 0.32 V off, where 0.25 was allowed and predicting no change gives 0.44. That supports a large change's direction, and not its size. The other quantities are unchecked. No measured shift was compared for Nb. No measured shift was compared for Zr.", "limits": "There is no silicon channel, gate metal or fixed charge, and the layer was put at the interface by hand. The potentials have no explicit long-range electrostatics. PET-MAD's energies favour large dipoles more than r²SCAN's do, so it probably exaggerates differences between layers. The slab's free faces can set its gap. The melt's height is fixed by an assumed volume for each oxide, which the added thickness mostly repeats.", "note": "This is one small glass. Its step scatters from glass to glass by 0.6 to 1.2 V, depending on the layer, so only the mean of many is a prediction. A state's shares are as the DFT code divides it among the atoms, and another division would give other shares.", "zero_of_the_shifts": "The blank only adds HfO₂ to HfO₂, which should shift nothing, yet its vacuum step lies 0.26 ± 0.05 V from that of the stack with no layer, for an unknown cause. So the zero of these shifts is unsure by about that much, and those from the blank were mostly more negative than the measured ones. This layer's mean shift is negative from the blank and positive from the stack with no layer, so the calculation doesn't show which way it moves a threshold.", "threshold_shift_of_all_cells_V": {"mean": -0.132, "standard_error": 0.067, "cells": 126, "mean_from_the_stack_with_no_layer": 0.133}, "r2SCAN": {"vacuum_step_hafnia_less_silica_eV": -2.153, "slab_gap_eV": 3.556, "highest_filled_state_shares": {"Si": 0.03, "O": 0.96, "Hf": 0.0, "Zr": 0.01, "Nb": 0.0}, "lowest_empty_state_shares": {"Si": 0.01, "O": 0.32, "Hf": 0.06, "Zr": 0.02, "Nb": 0.6}, "threshold_shift_V": 0.321, "largest_force_left_eV_per_angstrom": 0.09, "dopants": {"Nb": {"effective_coordination_number": 4.6, "oxygen_bond_angstrom": 1.912, "share_of_its_oxygens_on_Si": 0.24, "share_of_its_oxygens_on_Hf": 0.53}, "Zr": {"effective_coordination_number": 4.98, "oxygen_bond_angstrom": 2.063, "share_of_its_oxygens_on_Si": 0.23, "share_of_its_oxygens_on_Hf": 0.64}}, "Si_O_Si_bridges": 43, "oxygens_on_one_Si": 10, "O_O_bonds": 0}, "structure_from_the_learned_potentials": {"cell_angstrom": [10.5, 10.5, 30.0], "elements": "Si O O O O Si O Si O O O O O O O O Si O O O O Si Si O Si Si Si Si O O O O O O O O O Si O O O Si Si O O O Si O Si Si Si Si O O Si O O O O O O O Si Si O O Si Si O Si O O Hf O O O Hf O O Hf O Hf Hf Hf O O O Hf Hf Hf O O O O O O O O O O O Hf O Hf Hf O O O Hf Hf O Hf O Hf O O O O O Hf Hf O O O O O Hf O O O O Hf Hf O Hf O O O O O O O Hf Hf Zr O O O Zr O Nb O O Nb O Zr O O O O Nb O O O O O O Zr O Nb", "tags": "11111001100110100000000001110111011111111100100110011011011010110000000121211111112121121212121212212222112111111121222221222111221221112222122211111111111111111111111111", "positions_angstrom": [[1.394, 9.612, 11.677], [4.96, 4.779, 11.619], [7.858, 9.993, 13.156], [5.755, 8.193, 14.621], [3.958, 0.206, 10.394], [8.188, 0.898, 7.021], [1.486, 5.811, 5.373], [3.963, 0.535, 11.96], [1.724, 8.034, 11.492], [5.612, 6.841, 7.369], [10.018, 4.666, 8.632], [8.896, 1.052, 11.281], [9.883, 6.773, 11.616], [2.063, 1.444, 7.992], [8.627, 9.077, 10.654], [3.98, 1.221, 6.044], [5.26, 0.381, 6.615], [0.76, 6.857, 7.688], [5.217, 0.581, 8.215], [10.128, 4.132, 6.125], [8.543, 2.496, 7.348], [6.962, 6.324, 8.168], [1.515, 7.2, 6.282], [6.756, 0.891, 6.209], [4.861, 9.972, 9.323], [0.992, 6.584, 11.446], [10.162, 2.063, 11.07], [6.193, 2.798, 15.198], [9.312, 0.175, 6.047], [4.422, 2.08, 12.122], [7.189, 6.478, 11.728], [3.248, 3.854, 13.357], [3.102, 7.544, 6.495], [10.428, 9.679, 12.377], [5.167, 10.188, 12.638], [3.564, 0.966, 19.069], [6.226, 9.412, 9.955], [2.046, 4.754, 13.879], [1.358, 10.279, 10.204], [0.096, 1.864, 9.521], [6.407, 5.506, 9.465], [8.535, 3.75, 12.403], [1.259, 4.335, 6.086], [4.125, 8.691, 8.63], [1.372, 5.83, 10.039], [7.865, 5.227, 7.302], [2.407, 1.551, 6.362], [8.484, 7.574, 13.817], [8.588, 6.56, 12.583], [0.943, 5.465, 8.509], [9.067, 4.085, 7.381], [7.7, 9.16, 9.341], [0.066, 7.406, 15.575], [0.387, 9.993, 7.912], [8.913, 10.056, 11.916], [8.676, 2.593, 13.525], [1.448, 0.438, 5.666], [9.706, 3.595, 11.28], [6.634, 1.316, 14.752], [7.754, 7.709, 8.6], [0.676, 1.808, 12.306], [8.077, 10.421, 8.367], [6.435, 5.196, 11.047], [4.672, 3.581, 12.7], [0.643, 8.482, 5.729], [5.111, 9.277, 6.29], [0.287, 9.986, 6.288], [4.492, 8.036, 7.173], [2.027, 2.975, 5.628], [0.948, 0.635, 8.913], [1.867, 4.512, 7.589], [0.874, 3.799, 14.414], [8.453, 9.719, 23.089], [0.354, 3.051, 19.945], [4.572, 9.712, 24.575], [6.175, 9.874, 20.222], [4.737, 4.492, 20.422], [9.253, 9.608, 17.082], [4.15, 9.54, 17.616], [5.046, 8.089, 20.448], [8.505, 7.991, 18.972], [9.818, 7.882, 20.514], [0.619, 0.958, 24.186], [4.029, 1.011, 16.929], [7.338, 0.97, 22.806], [1.996, 5.651, 17.493], [3.099, 8.224, 15.515], [5.87, 0.965, 24.2], [7.286, 6.387, 18.683], [3.21, 6.203, 23.095], [3.607, 9.727, 20.922], [1.764, 9.705, 24.613], [8.537, 6.26, 20.998], [4.573, 6.207, 24.577], [3.357, 6.1, 21.031], [1.765, 6.203, 24.614], [4.604, 10.437, 15.339], [7.018, 6.219, 24.627], [1.768, 2.704, 24.613], [8.368, 1.111, 18.866], [4.623, 4.463, 22.612], [0.621, 7.956, 24.19], [4.619, 0.96, 22.614], [0.62, 4.456, 24.189], [3.779, 4.546, 17.074], [2.734, 2.742, 17.378], [4.576, 2.715, 24.568], [4.636, 6.45, 16.762], [4.951, 0.961, 20.538], [2.445, 9.581, 19.005], [0.286, 5.963, 19.961], [7.339, 9.81, 18.319], [8.592, 2.702, 21.046], [2.111, 6.472, 19.382], [9.866, 0.97, 22.602], [3.403, 2.684, 20.968], [9.87, 7.964, 22.606], [4.623, 7.955, 22.617], [9.823, 9.719, 24.56], [5.869, 4.465, 24.202], [8.456, 6.219, 23.095], [9.017, 9.756, 20.923], [7.341, 7.967, 22.809], [7.019, 2.716, 24.622], [7.015, 9.716, 24.619], [1.199, 8.368, 20.19], [9.503, 4.469, 20.485], [6.896, 9.303, 16.397], [2.092, 0.955, 22.798], [9.824, 6.213, 24.568], [3.124, 4.494, 19.164], [8.454, 2.72, 23.091], [3.209, 9.706, 23.096], [6.058, 8.043, 18.459], [9.705, 1.108, 20.4], [2.008, 0.183, 17.144], [9.867, 4.467, 22.606], [2.096, 7.954, 22.805], [7.34, 4.472, 22.811], [2.092, 4.455, 22.8], [10.194, 2.004, 16.409], [9.826, 2.715, 24.562], [5.872, 7.963, 24.204], [3.208, 2.707, 23.091], [10.456, 2.108, 14.181], [1.561, 8.072, 17.79], [0.354, 0.122, 14.809], [5.857, 3.642, 13.84], [2.163, 2.508, 19.302], [2.571, 10.398, 12.511], [4.909, 8.256, 16.371], [5.907, 6.192, 20.311], [4.735, 2.847, 16.007], [6.165, 10.049, 14.177], [7.227, 3.27, 16.356], [8.569, 7.932, 15.736], [7.763, 6.511, 16.744], [8.199, 4.483, 18.936], [7.234, 3.835, 11.445], [1.548, 5.765, 12.732], [0.19, 0.284, 16.596], [0.969, 0.612, 19.508], [2.66, 5.497, 15.197], [5.944, 1.047, 17.94], [5.503, 4.379, 18.316], [5.912, 2.722, 20.235], [8.749, 5.097, 13.255], [7.016, 2.835, 18.294], [3.593, 7.816, 19.212], [1.778, 7.107, 16.158]]}, "structure_after_r2SCAN": {"cell_angstrom": [10.5, 10.5, 30.0], "elements": "Si O O O O Si O Si O O O O O O O O Si O O O O Si Si O Si Si Si Si O O O O O O O O O Si O O O Si Si O O O Si O Si Si Si Si O O Si O O O O O O O Si Si O O Si Si O Si O O Hf O O O Hf O O Hf O Hf Hf Hf O O O Hf Hf Hf O O O O O O O O O O O Hf O Hf Hf O O O Hf Hf O Hf O Hf O O O O O Hf Hf O O O O O Hf O O O O Hf Hf O Hf O O O O O O O Hf Hf Zr O O O Zr O Nb O O Nb O Zr O O O O Nb O O O O O O Zr O Nb", "tags": "11111001100110100000000001110111011111111100100110011011011010110000000121211111112121121212121212212222112111111121222221222111221221112222122211111111111111111111111111", "positions_angstrom": [[1.433, 9.62, 11.67], [5.005, 4.776, 11.622], [7.927, 10.0, 13.17], [5.859, 8.213, 14.642], [3.982, 0.218, 10.406], [8.188, 0.898, 7.021], [1.486, 5.811, 5.373], [4.006, 0.532, 11.971], [1.77, 8.046, 11.479], [5.612, 6.841, 7.369], [10.018, 4.666, 8.632], [8.935, 1.064, 11.291], [9.94, 6.763, 11.596], [2.063, 1.444, 7.992], [8.637, 9.088, 10.654], [3.98, 1.221, 6.044], [5.26, 0.381, 6.615], [0.76, 6.857, 7.688], [5.217, 0.581, 8.215], [10.128, 4.132, 6.125], [8.543, 2.496, 7.348], [6.962, 6.324, 8.168], [1.515, 7.2, 6.282], [6.756, 0.891, 6.209], [4.861, 9.972, 9.323], [1.048, 6.59, 11.427], [10.195, 2.078, 11.054], [6.3, 2.833, 15.177], [9.312, 0.175, 6.047], [4.489, 2.067, 12.161], [7.239, 6.472, 11.716], [3.314, 3.849, 13.376], [3.102, 7.544, 6.495], [10.467, 9.686, 12.37], [5.21, 10.169, 12.635], [3.713, 1.033, 19.054], [6.229, 9.41, 9.952], [2.125, 4.786, 13.865], [1.385, 10.291, 10.203], [0.093, 1.865, 9.502], [6.425, 5.502, 9.464], [8.583, 3.759, 12.392], [1.259, 4.335, 6.086], [4.125, 8.691, 8.63], [1.411, 5.825, 10.029], [7.865, 5.227, 7.302], [2.407, 1.551, 6.362], [8.564, 7.584, 13.781], [8.644, 6.558, 12.558], [0.943, 5.465, 8.509], [9.067, 4.085, 7.381], [7.704, 9.161, 9.338], [0.182, 7.484, 15.558], [0.387, 9.993, 7.912], [8.957, 10.066, 11.906], [8.75, 2.604, 13.518], [1.448, 0.438, 5.666], [9.747, 3.612, 11.268], [6.711, 1.342, 14.735], [7.754, 7.709, 8.6], [0.74, 1.835, 12.266], [8.077, 10.421, 8.367], [6.474, 5.194, 11.04], [4.735, 3.583, 12.706], [0.643, 8.482, 5.729], [5.111, 9.277, 6.29], [0.287, 9.986, 6.288], [4.492, 8.036, 7.173], [2.027, 2.975, 5.628], [0.948, 0.635, 8.913], [1.867, 4.512, 7.589], [0.936, 3.851, 14.4], [8.647, 9.779, 23.075], [0.497, 3.102, 19.914], [4.766, 9.772, 24.561], [6.332, 9.927, 20.2], [4.902, 4.542, 20.393], [9.369, 9.659, 17.028], [4.311, 9.606, 17.624], [5.202, 8.142, 20.422], [8.668, 8.069, 18.963], [9.985, 7.94, 20.502], [0.812, 1.018, 24.172], [4.156, 1.06, 16.914], [7.532, 1.03, 22.792], [2.136, 5.717, 17.488], [3.223, 8.263, 15.534], [6.064, 1.025, 24.186], [7.471, 6.463, 18.685], [3.404, 6.264, 23.081], [3.783, 9.788, 20.907], [1.957, 9.766, 24.599], [8.701, 6.32, 20.977], [4.766, 6.267, 24.563], [3.527, 6.148, 21.016], [1.959, 6.263, 24.6], [4.676, 10.474, 15.322], [7.212, 6.279, 24.613], [1.962, 2.764, 24.599], [8.529, 1.163, 18.841], [4.816, 4.523, 22.598], [0.814, 8.016, 24.176], [4.812, 1.02, 22.6], [0.814, 4.516, 24.175], [3.896, 4.586, 17.062], [2.849, 2.796, 17.368], [4.769, 2.775, 24.554], [4.764, 6.479, 16.768], [5.113, 1.02, 20.509], [2.591, 9.633, 18.993], [0.437, 6.022, 19.949], [7.483, 9.878, 18.285], [8.762, 2.76, 21.034], [2.265, 6.523, 19.378], [10.059, 1.03, 22.588], [3.575, 2.747, 20.956], [10.064, 8.024, 22.592], [4.817, 8.015, 22.603], [10.017, 9.779, 24.546], [6.063, 4.526, 24.188], [8.65, 6.279, 23.081], [9.189, 9.816, 20.92], [7.534, 8.027, 22.795], [7.212, 2.777, 24.608], [7.209, 9.777, 24.605], [1.368, 8.41, 20.184], [9.656, 4.521, 20.461], [7.0, 9.354, 16.384], [2.286, 1.016, 22.784], [10.018, 6.274, 24.554], [3.272, 4.549, 19.149], [8.648, 2.78, 23.077], [3.402, 9.766, 23.082], [6.209, 8.088, 18.446], [9.862, 1.164, 20.376], [2.148, 0.241, 17.137], [10.061, 4.527, 22.592], [2.29, 8.014, 22.791], [7.534, 4.532, 22.797], [2.286, 4.515, 22.786], [10.308, 2.022, 16.383], [10.02, 2.775, 24.548], [6.065, 8.023, 24.19], [3.402, 2.767, 23.077], [10.548, 2.147, 14.148], [1.688, 8.136, 17.78], [0.501, 0.166, 14.762], [5.938, 3.675, 13.826], [2.314, 2.566, 19.297], [2.611, 10.397, 12.516], [5.039, 8.284, 16.39], [6.07, 6.243, 20.287], [4.853, 2.892, 15.993], [6.229, 10.077, 14.161], [7.346, 3.308, 16.321], [8.683, 7.985, 15.692], [7.91, 6.58, 16.746], [8.348, 4.54, 18.914], [7.279, 3.834, 11.438], [1.633, 5.787, 12.711], [0.336, 0.311, 16.549], [1.133, 0.663, 19.515], [2.747, 5.541, 15.176], [6.09, 1.106, 17.931], [5.63, 4.398, 18.301], [6.086, 2.775, 20.228], [8.792, 5.103, 13.243], [7.161, 2.894, 18.267], [3.748, 7.866, 19.198], [1.893, 7.153, 16.149]]}, "run_times": ["melt and quench of 2 cells with the learned potential PET-MAD, 64 runs (170 atoms): 2,002 to 7,638 s each on 4 vCPUs (AMD EPYC, Intel Xeon).", "r²SCAN relaxation, 128 runs (170 atoms): 120 to 1,322 s each on 16 vCPUs (AMD EPYC, Intel Xeon).", "HSE06 single point, 4 runs (170 atoms): 693 to 792 s each on 16 vCPUs (AMD EPYC)."]}